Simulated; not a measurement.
{"formula": "PbRhIO6", "space_group": "P312", "property": "orbital make-up of the electronic states", "method": {"name": "r²SCAN, with Löwdin's projections of the states", "program": "our DFT code", "known_error": "In our tests on 61 crystals, our DFT code and VASP agreed within 0.05 eV on a centre and 1 point on a share nine times in ten, but another choice of orbitals often changes a share by 10 to 60% of itself, and typically moves a centre by 0.1 eV, or by 0.3 for an early metal's d and 0.7 for a metal's p."}, "notes": ["Our DFT code projects the states on free atoms' orbitals, made orthogonal by Löwdin's method, and our own script averages over energy, so counts and shares are approximate.", "A shell's centre is the mean energy of the middle 80% of its filled states, over all its element's atoms, and its marks are the means around their 10% and 90% points. Its count includes its share of the bonds, so a formally empty shell has one too.", "What a shell has below the lowest energy that is counted, as in the 2s bands of N, O and F, is left out, so its count can be short.", "Energies are from the valence-band top, and states are counted down to −12 eV, or −17 for Pb 6s. A shell may have gaps between its marks, so its centre is a mean and needn't be a level. Weight in a distant band can pull a mark far out, and the centre too.", "The shares of the highest filled and the lowest empty state are means over any states that are degenerate with them. Those within 0.3 eV can differ, since a flatter band nearby can outweigh that state.", "The rest of the states lies in shells that aren't named, such as most elements' outer s, or in no orbital, as between the atoms. Most metals' empty p shells aren't projected on, so their neighbours' counts and shares take in part of that weight.", "These states are calculated without spin–orbit coupling, which would split I 5p and Pb 6p.", "The remaining notes are on the crystal's structure and ground state.", "In our tests on compounds of Rh, Ir, Pd, Pt or Au with oxygen or a halogen, the gap in r²SCAN was typically 30 to 50% narrower than HSE06's, which may itself be too wide.", "With spin–orbit coupling a gap in r²SCAN is usually too narrow, so it needn't be nearer the real one than the gap without."], "structure": {"cell": {"a": 5.224, "c": 5.411}, "sites": [["Pb", "1a", 0, 0, 0], ["Rh", "1d", "1/3", "2/3", 0.5], ["I", "1f", "2/3", "1/3", 0.5], ["O", "6l", 0.3778, 0.0153, 0.6987]], "relaxed_in": "r²SCAN", "starting_structure": "a calculated one from the Alexandria database"}, "values": {"filled_shells": {"Pb 6s": {"electrons_per_atom": 1.9, "centre_eV": -5.98, "lower_mark_eV": -8.6, "upper_mark_eV": -1.6}, "Pb 6p": {"electrons_per_atom": 0.7, "centre_eV": -4.56, "lower_mark_eV": -7.1, "upper_mark_eV": -1.9}, "Rh 4d": {"electrons_per_atom": 7.2, "centre_eV": -2.32, "lower_mark_eV": -6.1, "upper_mark_eV": -0.2}, "I 5p": {"electrons_per_atom": 1.6, "centre_eV": -7.51, "lower_mark_eV": -8.3, "upper_mark_eV": -4.4}, "O 2p": {"electrons_per_atom": 4.8, "centre_eV": -3.98, "lower_mark_eV": -7.2, "upper_mark_eV": -1.6}}, "shares_within_0.3_eV_of_the_valence_band_top_percent": {"Rh 4d": 58, "O 2p": 37, "Pb 6s": 2, "I 5p": 1, "Pb 6p": 1, "the rest": 2}, "shares_within_0.3_eV_of_the_conduction_band_bottom_percent": {"O 2p": 35, "Rh 4d": 23, "Pb 6p": 17, "I 5p": 1, "the rest": 23}, "shares_of_the_highest_filled_state_percent": {"Rh 4d": 57, "O 2p": 34, "Pb 6s": 6, "I 5p": 1, "the rest": 3}, "shares_of_the_lowest_empty_state_percent": {"O 2p": 31, "Rh 4d": 25, "Pb 6p": 20, "I 5p": 1, "the rest": 24}}, "ground_state": {"method": "r²SCAN", "program": "our DFT code", "energy_above_hull_meV_per_atom": 35, "magnetic_order": "none"}, "run_times": {"this_property": ["Our DFT code, r²SCAN single point with density of states (9 atoms, 180 k-points, 1,440-point k-mesh for the density of states): 12 s on 16 vCPUs (AMD EPYC)."]}}